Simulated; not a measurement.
{"title": "The residual resistivity of Mo (bcc) with Re on sites of Mo, 6.0 for each 100 of all its sites", "composition, at.%": {"Mo": 94.0, "Re": 6.0}, "the perfect crystal": "Mo (bcc), Im-3m (229)", "series": ["The residual resistivity of Mo (bcc) with Re on sites of Mo", "The residual resistivity of Mo (bcc) with defects, about 6 for each 100 of all the crystal's sites", "The residual resistivity of metals with Re on sites of the host, about 6 for each 100 of all the crystal's sites"], "method": "The Kubo–Greenwood formula, summed by our own script on the levels and velocities of plane-wave PAW DFT in VASP 6.6.1, in r²SCAN, PBEsol and LDA, all on structures that PBEsol relaxed at 400 eV on 2×2×2 k-points. Each method has one self-consistent run on each cell, on 8 other inequivalent k-points, at 400 eV, with a Gaussian smearing of 0.1 eV and the PBE PAW datasets Mo and Re. The runs have no spin, and no moments were tried. A periodic cell conducts perfectly by itself, so each one's conductivity, as a mean over directions, was summed with an added scattering rate η of 0.1 to 0.5 eV (a Lorentzian's half width), and fitted to 1/(ρ + aη) + cη. The result is the cells' mean ρ, and the extrapolation is our own. The atoms are at rest, so it leaves out phonons, as well as grain boundaries, surfaces, spin–orbit coupling and localisation beyond the cell.", "structures found by": "Three supercells of different shapes each had 200 Mo sites. In each, 12 random Mo atoms were replaced by Re. Each cell was shaken and relaxed on the learned potential PET-MAD, and PBEsol then relaxed its atoms and its cell. The disorder is frozen in, and wasn't annealed. We didn't calculate whether the crystal would hold so much, or would hold it in this form, so a real film may instead have other defects, clusters or a second phase.", "our tests": "We compared about 680 of our results with about 3 defects for each 100 sites, in PBEsol, with the dilute limit by another method and program, which they needn't match exactly. In hosts with ample carriers, about 530 defects with no spin gave a median of 0.99 times that limit, with four fifths between 0.78 and 1.22 times, and all between 0.3 and 2.5. Another 70 weak scatterers, whose limit is under 5 µΩ·cm, gave 0.8 to 2.3 times, and 34 that were run with spin 0.2 to 1.9. In semimetals and other hosts with few carriers, 46 gave 0.1 to 3.3 times. That leaves out the cases that we call unresolved and ten whose guests lay in another place, and no larger amount was compared. The functionals share these errors, so their spread is no bound on them.", "lab check": "This method narrowly passed its lab check on crystals. r²SCAN (or PBEsol, for three with moments) was off by a factor of 1.32 on average, where our limit for passing is 1.35, against the measured residual resistivities of 21 crystals with 2 to 26% of vacancies or solutes. It gave 0.6 to 1.3 times the measured value, but 3.5 times for one nitride whose perfect crystal is unstable. It put in the right order all ten pairs that differ only in amount, and whose measured values differ by over 20%. None had interstitials or exchanged atoms, and none was of NiAl, TiN, Ru, Mo, Rh or Ir.", "doubts": ["Spin–orbit coupling, which these values lack, raised the resistivity of a lone defect of their sort by 27% in our other runs."], "results": {"r²SCAN": {"the residual resistivity, in µΩ·cm": 1.3, "the same from each cell alone, µΩ·cm": [1.5, 1.3, 1.2], "the same from η of 0.2 to 0.6 eV, µΩ·cm": 1.5, "the same for the perfect crystal, which should give zero, µΩ·cm": 0.1, "states at the Fermi level, per eV and atom": 0.57, "the perfect crystal's states there": 0.52}, "PBEsol": {"the residual resistivity, in µΩ·cm": 1.2, "the same from each cell alone, µΩ·cm": [1.2, 1.2, 1.3], "the same from η of 0.2 to 0.6 eV, µΩ·cm": 1.5, "the same for the perfect crystal, which should give zero, µΩ·cm": 0.1, "states at the Fermi level, per eV and atom": 0.65, "the perfect crystal's states there": 0.57}, "LDA": {"the residual resistivity, in µΩ·cm": 1.2, "the same from each cell alone, µΩ·cm": [1.1, 1.2, 1.3], "the same from η of 0.2 to 0.6 eV, µΩ·cm": 1.4, "the same for the perfect crystal, which should give zero, µΩ·cm": 0.1, "states at the Fermi level, per eV and atom": 0.67, "the perfect crystal's states there": 0.57}}, "the methods' range, as % of their mean": 8, "the resistivity over the number of defects for each 100 of all the sites, µΩ·cm": {"r²SCAN": 0.22, "PBEsol": 0.2, "LDA": 0.2}, "each element's rough share of the states at the Fermi level within the atoms' spheres, in r²SCAN, %": {"Mo": 93, "Re": 7}, "the relaxed cells, in PBEsol": {"density, g/cm³": 11.1, "the perfect crystal's density, g/cm³": 10.5, "swelling over the perfect crystal with as many sites, % by volume (unsure by 0.5 points or more)": -0.3, "the largest principal strain of any cell against the perfect crystal, at equal volumes, % (unsure by up to 2 points)": 0.2, "rms move of the atoms from their sites, Å": 0.01, "shortest and typical distance from an atom of the first element to the nearest of the second, Å": {"Re–Re": [2.7, 3.18], "Re–Mo": [2.69, 2.69], "Mo–Mo": [2.68, 2.69]}}, "the first cell": {"vectors, Å": [[-3.137, -6.244, -12.482], [3.13, -12.468, 6.233], [-14.04, -1.555, 4.659]], "atoms, Å": [["Mo", -9.37, -18.71, -3.14], ["Mo", -7.8, -17.15, -4.69], ["Mo", -6.25, -15.6, -6.26], ["Mo", -6.25, -18.71, -3.14], ["Mo", -3.13, -15.6, -6.26], ["Mo", -1.57, -14.04, -7.8], ["Mo", -1.58, -17.16, -4.69], ["Mo", -14.05, -14.04, -4.7], ["Mo", -12.5, -12.48, -6.27], ["Mo", -14.05, -17.15, -1.59], ["Mo", -12.49, -15.59, -3.15], ["Mo", -10.93, -14.04, -4.7], ["Mo", -9.38, -12.48, -6.26], ["Mo", -7.82, -10.93, -7.82], ["Mo", -6.25, -9.36, -9.37], ["Mo", -4.69, -7.81, -10.93], ["Mo", -12.49, -18.71, -0.04], ["Mo", -10.93, -17.15, -1.59], ["Mo", -9.36, -15.59, -3.14], ["Mo", -7.81, -14.04, -4.71], ["Mo", -6.25, -12.47, -6.26], ["Mo", -4.69, -10.92, -7.83], ["Mo", -3.13, -9.37, -9.37], ["Mo", -7.8, -17.15, -1.57], ["Mo", -6.24, -15.59, -3.14], ["Mo", -4.69, -14.04, -4.7], ["Mo", -3.13, -12.48, -6.25], ["Mo", -1.57, -10.92, -7.81], ["Mo", -4.68, -17.15, -1.59], ["Mo", -3.12, -15.6, -3.14], ["Mo", -1.57, -14.04, -4.68], ["Mo", 0.0, -15.59, -3.13], ["Mo", -15.61, -9.36, -6.26], ["Mo", -14.06, -7.81, -7.82], ["Mo", -14.05, -10.92, -4.71], ["Mo", -12.49, -9.36, -6.26], ["Mo", -10.94, -7.8, -7.81], ["Mo", -14.05, -14.03, -1.58], ["Mo", -12.49, -12.48, -3.15], ["Mo", -10.93, -10.91, -4.7], ["Mo", -9.37, -9.36, -6.25], ["Mo", -7.81, -7.81, -7.81], ["Mo", -6.26, -6.24, -9.37], ["Mo", -12.48, -15.59, -0.03], ["Mo", -10.93, -14.03, -1.58], ["Mo", -9.37, -12.47, -3.14], ["Mo", -7.81, -10.92, -4.7], ["Mo", -6.25, -9.36, -6.25], ["Mo", -4.69, -7.8, -7.81], ["Mo", -3.14, -6.24, -9.36], ["Mo", -10.91, -17.15, 1.53], ["Mo", -9.36, -15.58, -0.02], ["Mo", -7.8, -14.03, -1.58], ["Mo", -6.24, -12.48, -3.14], ["Mo", -4.69, -10.92, -4.7], ["Mo", -3.13, -9.36, -6.25], ["Mo", -15.61, -9.35, -3.14], ["Mo", -6.24, -15.59, -0.02], ["Mo", -4.67, -14.03, -1.58], ["Mo", -3.12, -12.47, -3.13], ["Mo", -1.56, -10.91, -4.69], ["Mo", -3.12, -15.59, -0.02], ["Mo", 0.0, -12.47, -3.11], ["Mo", 0.0, -15.58, -0.01], ["Mo", -14.05, -7.8, -4.7], ["Mo", -12.49, -6.24, -6.26], ["Mo", -14.05, -10.91, -1.59], ["Mo", -12.49, -9.36, -3.15], ["Mo", -10.93, -7.78, -4.69], ["Mo", -9.37, -6.24, -6.25], ["Mo", -12.48, -12.47, -0.03], ["Mo", -10.93, -10.91, -1.58], ["Mo", -9.37, -9.35, -3.12], ["Mo", -7.81, -7.8, -4.69], ["Mo", -6.25, -6.24, -6.25], ["Mo", -4.69, -4.67, -7.81], ["Mo", -12.49, -15.59, 3.09], ["Mo", -10.92, -14.03, 1.54], ["Mo", -9.36, -12.46, -0.02], ["Mo", -7.8, -10.91, -1.58], ["Mo", -6.24, -9.36, -3.14], ["Mo", -4.69, -7.8, -4.69], ["Mo", -3.13, -6.23, -6.24], ["Mo", -9.37, -15.58, 3.09], ["Mo", -7.8, -14.04, 1.54], ["Mo", -6.23, -12.47, -0.02], ["Mo", -4.68, -10.91, -1.57], ["Mo", -3.13, -9.35, -3.13], ["Mo", -1.56, -7.8, -4.68], ["Mo", -6.24, -15.59, 3.1], ["Mo", -4.68, -14.03, 1.54], ["Mo", -3.11, -12.47, -0.01], ["Mo", -1.56, -10.92, -1.57], ["Mo", -14.04, -10.91, 1.54], ["Mo", -1.56, -14.02, 1.54], ["Mo", 1.56, -14.03, 1.55], ["Mo", -15.61, -6.23, -3.14], ["Mo", -14.05, -7.8, -1.58], ["Mo", -12.49, -6.23, -3.14], ["Mo", -12.47, -9.35, -0.03], ["Mo", -10.93, -7.79, -1.58], ["Mo", -9.37, -6.24, -3.12], ["Mo", -7.82, -4.68, -4.69], ["Mo", -12.48, -12.47, 3.1], ["Mo", -10.92, -10.9, 1.54], ["Mo", -7.8, -7.8, -1.57], ["Mo", -6.24, -6.23, -3.13], ["Mo", -4.69, -4.68, -4.69], ["Mo", -10.93, -14.03, 4.65], ["Mo", -9.36, -12.47, 3.11], ["Mo", -7.8, -10.92, 1.54], ["Mo", -6.25, -9.35, -0.01], ["Mo", -4.69, -7.8, -1.57], ["Mo", -3.12, -6.24, -3.12], ["Mo", -1.56, -4.68, -4.66], ["Mo", -9.35, -15.57, 6.21], ["Mo", -7.8, -14.03, 4.66], ["Mo", -6.24, -12.47, 3.1], ["Mo", -4.68, -10.91, 1.55], ["Mo", -3.13, -9.35, -0.01], ["Mo", -1.56, -7.79, -1.56], ["Mo", -4.68, -14.02, 4.66], ["Mo", -3.12, -12.47, 3.11], ["Mo", -1.55, -10.91, 1.55], ["Mo", 0.0, -9.36, 0.0], ["Mo", -1.56, -14.02, 4.66], ["Mo", 0.01, -12.46, 3.1], ["Mo", -12.46, -12.46, 6.21], ["Mo", -14.05, -4.68, -1.58], ["Mo", -14.04, -7.8, 1.54], ["Mo", -12.47, -6.23, -0.02], ["Mo", -10.93, -4.68, -1.58], ["Mo", -12.48, -9.35, 3.1], ["Mo", -10.92, -7.79, 1.54], ["Mo", -7.8, -4.68, -1.57], ["Mo", -6.25, -3.12, -3.13], ["Mo", -10.92, -10.9, 4.65], ["Mo", -9.35, -9.35, 3.09], ["Mo", -7.8, -7.8, 1.54], ["Mo", -6.25, -6.23, -0.01], ["Mo", -4.67, -4.68, -1.57], ["Mo", -3.12, -3.11, -3.13], ["Mo", -10.92, -14.02, 7.77], ["Mo", -7.8, -10.91, 4.66], ["Mo", -6.23, -9.35, 3.1], ["Mo", -4.68, -7.79, 1.56], ["Mo", -3.13, -6.23, -0.01], ["Mo", -7.79, -14.03, 7.78], ["Mo", -6.24, -12.47, 6.22], ["Mo", -4.68, -10.9, 4.67], ["Mo", -3.11, -9.35, 3.11], ["Mo", -1.56, -7.78, 1.55], ["Mo", 0.0, -6.24, 0.0], ["Mo", -3.12, -12.47, 6.23], ["Mo", -1.56, -10.91, 4.68], ["Mo", 0.01, -12.47, 6.22], ["Mo", 1.57, -10.92, 4.67], ["Mo", -14.04, -4.68, 1.54], ["Mo", -12.49, -6.23, 3.1], ["Mo", -10.92, -4.68, 1.55], ["Mo", -9.36, -3.13, -0.01], ["Mo", -12.47, -9.35, 6.22], ["Mo", -10.91, -7.78, 4.65], ["Mo", -9.36, -6.24, 3.09], ["Mo", -7.8, -4.67, 1.54], ["Mo", -6.24, -3.12, -0.01], ["Mo", -10.92, -10.9, 7.78], ["Mo", -9.35, -9.36, 6.21], ["Mo", -7.79, -7.79, 4.66], ["Mo", -6.24, -6.23, 3.11], ["Mo", -4.67, -4.67, 1.55], ["Mo", -3.12, -3.11, -0.01], ["Mo", -1.56, -1.58, -1.56], ["Mo", -9.35, -12.47, 9.32], ["Mo", -7.8, -10.91, 7.78], ["Mo", -6.23, -9.35, 6.22], ["Mo", -3.12, -6.23, 3.11], ["Mo", 0.01, -3.12, 0.0], ["Mo", -1.57, -7.79, 4.67], ["Mo", 0.0, -6.25, 3.12], ["Mo", -12.48, -3.11, 3.1], ["Mo", -12.49, -6.24, 6.22], ["Mo", -9.36, -3.12, 3.11], ["Mo", -7.8, -1.56, 1.55], ["Mo", -7.81, -4.68, 4.66], ["Mo", -6.24, -3.11, 3.11], ["Mo", -4.68, -1.55, 1.55], ["Mo", 0.0, -0.01, 0.0], ["Re", -4.69, -17.16, -4.7], ["Re", -7.8, -17.14, 1.54], ["Re", -1.56, -14.03, -1.57], ["Re", 0.0, -12.47, -0.01], ["Re", -9.36, -9.34, -0.02], ["Re", -9.36, -6.24, -0.02], ["Re", -9.36, -12.47, 6.22], ["Re", -1.56, -4.68, -1.55], ["Re", 0.0, -9.35, 3.11], ["Re", -4.68, -7.79, 4.67], ["Re", -1.55, -4.68, 1.54], ["Re", -10.92, -4.67, 4.66]]}, "run_times": ["relaxations with the learned potential PET-MAD, and not DFT, 4 runs (200 atoms): 17 to 41 s each on 4 vCPUs (AMD EPYC).", "PBEsol relaxation, in VASP, 8 runs (200 atoms): 509 to 2,705 s each on 32 vCPUs (AMD EPYC, Intel Xeon).", "r²SCAN single point with optical matrix elements, in VASP, 6 runs (200 atoms): 2,181 to 5,412 s each on 32 vCPUs (AMD EPYC, Intel Xeon).", "PBEsol single point with optical matrix elements, in VASP, 6 runs (200 atoms): 1,168 to 3,684 s each on 32 vCPUs (AMD EPYC, Intel Xeon).", "LDA single point with optical matrix elements, in VASP, 6 runs (200 atoms): 1,130 to 3,454 s each on 32 vCPUs (AMD EPYC)."]}